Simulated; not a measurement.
{"film": "amorphous In–Zn oxide (In:Zn = 1:2)", "defect": "none", "method": "Plane-wave PAW DFT in VASP 6.6.1, with the potentials In_d, Ga_d_GW, Zn, O and H, at 450 eV, in a periodic amorphous cell of about 72 metal atoms, made self-consistent at the one k-point (¼, ¼, ¼). Each run begins with a rough one in PBEsol, which in a charged cell gives a BRMIX warning, as it starts from neutral atoms. Every run is a single point at a structure that r²SCAN relaxed in our DFT code, in a cell that a learned potential had quenched. r²SCAN and LAK are meta-GGAs, and HSE06 is a screened hybrid. A shift is a core electron's binding energy, as XPS sees it, less its element's mean in the perfect cell. An initial-state shift has no hole, and is that of the depth of r²SCAN's 1s level, for the metals too. A shift with the hole comes from the cost in total energy of taking an electron from one atom's O 1s, In 3d, Ga 2p or Zn 2p shell and out of the cell, while the valence electrons relax, without spin, and the atoms and the other core electrons are held. That cost less the 1s level's depth is set against its mean over eight O, or two atoms of that metal, drawn at random from the perfect cell, and the difference is added to the initial-state shift. So a cell's drawn atoms of one element have the same mean shift in every method, and the methods' agreement on the metals is partly by construction. The crystals were relaxed in r²SCAN in VASP, and then run likewise. In, Ga and Zn count as bonded to O within 2.65, 2.35 and 2.5 Å, and to H within 2.45, 2.2 and 2.25, and H to O within 1.3.", "film's_making": "The film is modelled by 7 cubic, periodic and stoichiometric cells of 156 atoms, with no surface and no hydrogen of their own. A learned potential cooled each from a melt, at 10 K/ps from 1,900 to 700 K, at no pressure. 1 more of this film's cells was dropped for beginning to crystallise. r²SCAN relaxed the cells to zero pressure, though a cube keeps a shear stress of about 1 GPa, and aged them: it put a vacancy (neutral, and +2) or a proton at each O, or a hydride beside each metal atom, relaxed, undid that and relaxed again, and kept any form that was over 0.04 eV lower with no O–O or metal–metal bond. A wider search can still find lower ones. A sputtered or ALD film isn't made so, and its structure may differ.", "known_errors": "An initial-state shift can have the wrong sign beside a defect: in our first 450 or so defects, r²SCAN's hole added 0.4 to 1.0 eV at a hydroxyl, and took 0.3 to 1.0 eV from a metal with trapped electrons, 0.2 ± 0.1 from a hydride's metal and 0.1 ± 0.2 from an O beside a vacancy. Beside a charged defect that was alone, with no free carriers, the shifts would be roughly 0.2 eV higher for each positive charge and lower for each negative one, which can be 100% of them, and that isn't added. The few drawn atoms leave the zero of the shifts with a hole unsure by about 0.04 eV, or 8% of a shift of 0.5 eV. In five defects' cells, a cutoff of 600 eV or four k-points moved r²SCAN's shifts by at most 0.01 eV, or 2% of their mean size. Between gases, such shifts were within about 5% of those of PySCF with all electrons, though each metal had only two or three gases. No larger cell was tried, and no second code has repeated a film.", "lab_check": "Against hydroxyls' measured O 1s shifts in eight crystalline hydroxides and oxyhydroxides, r²SCAN's were 14% (0.16 eV) off on average, mostly too small, which passes our bar of 25%. LAK's and HSE06's were 12% off. In amorphous InGaZnO₄, ZnGa₂O₄ and ZnAl₂O₄, seven separations of O 1s from a metal's line, less the same in that metal's own oxide, were 92% (0.23 eV) off in r²SCAN, which misses that bar, though the sources themselves scatter by 0.1 to 0.3 eV. The shifts of metal–metal bonds in GaSe and InSe had the right sign and were 33% too small, but are too few for a test. No shift at a vacancy or a hydride was checked.", "series": "XPS shifts: perfect cells of amorphous In–Zn oxide (In:Zn = 1:2)", "cell": {"name": "cell 6", "atoms": "In24 Zn48 O84", "side_Å": 12.61, "film's_density_g/cm³": 6.17}, "atoms": [{"line": "In 3d of atom 5", "neighbours": "O at 2.08, 2.13, 2.18, 2.19, 2.25 and 2.31 Å; nearest metal Zn at 3.04 Å", "initial-state_shift_in_r²SCAN_eV": -0.32, "shift_with_the_hole_eV": {"r²SCAN": -0.29, "LAK": -0.29, "HSE06": -0.32}}, {"line": "In 3d of atom 9", "neighbours": "O at 2.08, 2.09, 2.10, 2.14 and 2.28 Å; nearest metal Zn at 3.05 Å", "initial-state_shift_in_r²SCAN_eV": 0.09, "shift_with_the_hole_eV": {"r²SCAN": 0.07, "LAK": 0.06, "HSE06": 0.09}}, {"line": "Zn 2p of atom 26", "neighbours": "O at 1.95, 1.97, 2.01 and 2.03 Å; nearest metal Zn at 3.06 Å", "initial-state_shift_in_r²SCAN_eV": 0.03, "shift_with_the_hole_eV": {"r²SCAN": -0.01, "LAK": -0.02, "HSE06": -0.01}}, {"line": "Zn 2p of atom 41", "neighbours": "O at 1.99, 2.00, 2.04, 2.10 and 2.29 Å; nearest metal Zn at 2.57 Å", "initial-state_shift_in_r²SCAN_eV": -0.04, "shift_with_the_hole_eV": {"r²SCAN": -0.01, "LAK": 0.0, "HSE06": -0.01}}, {"line": "O 1s of atom 72", "neighbours_(and_how_many_O_each_metal_has)": "Zn at 1.96 Å (4 O), Zn at 2.01 Å (4 O), Zn at 2.02 Å (4 O), In at 2.13 Å (5 O)", "initial-state_shift_in_r²SCAN_eV": 0.27, "shift_with_the_hole_eV": {"r²SCAN": 0.33, "LAK": 0.33, "HSE06": 0.33}}, {"line": "O 1s of atom 73", "neighbours_(and_how_many_O_each_metal_has)": "In at 2.09 Å (5 O), In at 2.22 Å (6 O), In at 2.29 Å (6 O), In at 2.31 Å (6 O)", "initial-state_shift_in_r²SCAN_eV": -0.09, "shift_with_the_hole_eV": {"r²SCAN": -0.24, "LAK": -0.23, "HSE06": -0.21}}, {"line": "O 1s of atom 81", "neighbours_(and_how_many_O_each_metal_has)": "Zn at 1.94 Å (4 O), Zn at 1.95 Å (4 O), Zn at 2.06 Å (4 O), In at 2.07 Å (5 O)", "initial-state_shift_in_r²SCAN_eV": 0.01, "shift_with_the_hole_eV": {"r²SCAN": 0.17, "LAK": 0.16, "HSE06": 0.16}}, {"line": "O 1s of atom 97", "neighbours_(and_how_many_O_each_metal_has)": "Zn at 2.01 Å (4 O), Zn at 2.04 Å (5 O), In at 2.16 Å (6 O), In at 2.17 Å (5 O)", "initial-state_shift_in_r²SCAN_eV": -0.23, "shift_with_the_hole_eV": {"r²SCAN": -0.21, "LAK": -0.22, "HSE06": -0.22}}, {"line": "O 1s of atom 109", "neighbours_(and_how_many_O_each_metal_has)": "Zn at 2.05 Å (4 O), Zn at 2.07 Å (4 O), Zn at 2.07 Å (5 O), In at 2.16 Å (5 O)", "initial-state_shift_in_r²SCAN_eV": -0.19, "shift_with_the_hole_eV": {"r²SCAN": -0.26, "LAK": -0.26, "HSE06": -0.27}}, {"line": "O 1s of atom 123", "neighbours_(and_how_many_O_each_metal_has)": "Zn at 1.95 Å (4 O), Zn at 2.03 Å (4 O), Zn at 2.06 Å (4 O), In at 2.18 Å (6 O)", "initial-state_shift_in_r²SCAN_eV": 0.32, "shift_with_the_hole_eV": {"r²SCAN": 0.3, "LAK": 0.31, "HSE06": 0.29}}, {"line": "O 1s of atom 126", "neighbours_(and_how_many_O_each_metal_has)": "Zn at 1.99 Å (4 O), Zn at 2.07 Å (4 O), In at 2.10 Å (5 O), In at 2.11 Å (5 O)", "initial-state_shift_in_r²SCAN_eV": 0.19, "shift_with_the_hole_eV": {"r²SCAN": 0.27, "LAK": 0.27, "HSE06": 0.29}}, {"line": "O 1s of atom 139", "neighbours_(and_how_many_O_each_metal_has)": "Zn at 1.95 Å (4 O), Zn at 1.97 Å (4 O), In at 2.17 Å (5 O), In at 2.48 Å (6 O)", "initial-state_shift_in_r²SCAN_eV": -0.25, "shift_with_the_hole_eV": {"r²SCAN": -0.3, "LAK": -0.31, "HSE06": -0.31}}], "initial-state_shifts_of_all_its_atoms_in_r²SCAN_eV": {"In": {"atoms": 24, "standard_deviation": 0.17, "least": -0.32, "most": 0.49, "mean_by_neighbours,_where_three_or_more_have_them": {"the 15 with 5 O": 0.05, "the 9 with 6 O": -0.08}}, "Zn": {"atoms": 48, "standard_deviation": 0.17, "least": -0.27, "most": 0.37, "mean_by_neighbours,_where_three_or_more_have_them": {"the 42 with 4 O": 0.01, "the 6 with 5 O": -0.07}}, "O": {"atoms": 84, "standard_deviation": 0.25, "least": -0.54, "most": 0.61, "mean_by_neighbours,_where_three_or_more_have_them": {"the 3 with In2Zn": -0.25, "the 31 with In2Zn2": 0.05, "the 5 with In3Zn": -0.15, "the 3 with InZn2": -0.08, "the 28 with InZn3": 0.07, "the 7 with Zn4": -0.02}}}, "mean_binding_energy_of_O_1s_less_a_metal_line's,_less_the_same_in_its_crystalline_oxide_eV": {"In 3d, against In₂O₃": {"r²SCAN": -0.05, "LAK": -0.06, "HSE06": -0.09}, "Zn 2p, against ZnO": {"r²SCAN": -0.5, "LAK": -0.51, "HSE06": -0.47}}, "mean_seconds_for_one_hole_on_16_vCPUs,_with_the_last_two_starting_from_r²SCAN's_orbitals": {"the start in PBEsol": 190, "r²SCAN": 348, "LAK": 482, "HSE06": 1997}, "run_times": ["r²SCAN ground state, with core levels and field gradients, in VASP (156 atoms): 397 s on 16 vCPUs (AMD EPYC).", "single points with a core hole in r²SCAN, then LAK, then HSE06, in VASP, 12 runs (156 atoms): 2,229 to 4,076 s each on 16 vCPUs (AMD EPYC, Intel Xeon).", "LAK ground state, with core levels and field gradients, in VASP (156 atoms): 445 s on 16 vCPUs (Intel Xeon).", "HSE06 ground state, with core levels and field gradients, in VASP (156 atoms): 2,470 s on 16 vCPUs (Intel Xeon)."]}